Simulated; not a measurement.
{"formula": "Cu2ZnSnSe2S2", "space_group": "Fmm2", "property": "band gap", "method": {"name": "HSE06, without phonons or spin–orbit coupling, but for the values that name the coupling", "program": "dft", "known_error": "In our tests on 80 compounds of Cu or Ag, HSE06 missed the measured gap by 0.35 eV on average, and was usually too narrow."}, "notes": ["The change that spin–orbit coupling makes to the gap is from HSE06 made self-consistent with it.", "The remaining notes are on the crystal's structure and ground state.", "The ground state's two gaps alone don't show whether spin–orbit coupling has inverted the bands."], "structure": {"cell": {"a": 7.793, "b": 7.878, "c": 11.154}, "sites": [["Cu", "8b", 0.25, 0.25, 0], ["Zn", "4a", 0, 0, 0.2286], ["Sn", "4a", 0, 0, 0.735], ["Se", "8c", 0, 0.2388, 0.3707], ["S", "8d", 0.2447, 0, 0.1038]], "relaxed_in": "r²SCAN", "starting_structure": "a calculated one from the Materials Project"}, "values": {"band_gap_eV": 0.83, "gap_type": "direct", "valence_top_at": "Γ", "conduction_bottom_at": "Γ", "least_direct_gap_eV": 0.83, "band_gap_with_spin_orbit_eV": 0.81, "least_direct_gap_with_spin_orbit_eV": 0.81}, "ground_state": {"method": "r²SCAN", "program": "dft", "energy_above_hull_meV_per_atom": 21, "band_gap_eV": 0.14, "band_gap_with_spin_orbit_eV": 0.13, "magnetic_order": "none"}, "run_times": {"this_property": ["HSE06 single point with band energies, 4 runs (8 atoms, bands at 4 k-points): from 69 s (75 k-points) to 4.3 min (5×5×5 k-mesh) on 16 vCPUs (AMD EPYC), summing to 9.5 min.", "HSE06 single point, 2 runs (8 atoms): 36 s (75 k-points) and 45 s (5×5×5 k-mesh) on 16 vCPUs (AMD EPYC).", "HSE06+SOC single point with band energies, 3 runs (8 atoms, 75 k-points): from 6.1 min (bands at 1 k-point) to 16 min (bands at 15 k-points) on 16 vCPUs (AMD EPYC), summing to 37 min.", "Together these used 13 vCPU-hours."]}}